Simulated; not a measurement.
{"defect": "a dangling bond on Si, backed by two O and one Si", "passivant": "P in place of the Si", "place": "1.4 Å into the amorphous SiO₂ from interface 1, strained Si₀.₇₅Ge₀.₂₅(110) under SiO₂", "stack": "SiO₂ on strained Si₀.₇₅Ge₀.₂₅(110)", "series": ["one dangling bond's passivants (at H123, a dangling bond on Si, backed by two O and one Si) in a stack of SiO₂ on strained Si₀.₇₅Ge₀.₂₅(110), by the passivant", "P in place of the Si on the dangling bonds in a stack of SiO₂ on strained Si₀.₇₅Ge₀.₂₅(110)", "P in place of the X (X is the site's own atom), at the dangling bond that H123 leaves in a stack of SiO₂ on Si(110), and in stacks of the same bonding, by the channel's share of Ge"], "model": "The clean cell has 231 atoms and is 10.9 × 11.5 Å in the plane. It repeats 19 Å of Si₀.₇₅Ge₀.₂₅ and 12 Å of amorphous SiO₂, with no vacuum. In the plane the Si₀.₇₅Ge₀.₂₅ has r²SCAN's lattice constant of Si (a = 5.444 Å). The alloy has its share of Ge in each plane, at random, but its atoms that bond to the film's anions are all Si, and so are those that bear H. Its band edges are those of a 16-atom cell, which in r²SCAN lay within 0.06 eV (about 10% of the gap) of the mean of six random 64-atom ones. The film is one small, fully bonded network of about 2.3 g/cm³, which stands in for the glass. The channel's atoms with one, two and three bonds to O number 10, 1 and 0 at interface 1, and 10, 0 and 0 at interface 2. The cell has the bonds of a model of SiO₂ on Si(110). That is one of 48 networks that were annealed by switching bonds under a model of springs, with six H atoms on chosen sorts of site. The learned potential PET-MAD relaxed the lowest, and r²SCAN chose among eight for a low energy, a clean gap, a small field in the channel and a usual density. The cell was aged until 47 anneals and pushes with PET-MAD proposed nothing that r²SCAN put 0.01 eV lower. r²SCAN then relaxed its atoms and its period. A real interface has many local structures, and this is only one.", "method": "Plane-wave PAW DFT in our DFT code, with waves that fade out about a cutoff of 510 eV and end at 561, the one k-point (¼, ¼, ¼) and 0.01 eV of Gaussian smearing. The meta-GGA r²SCAN and the screened hybrid HSE06 each relaxed all the atoms, at a fixed lattice. The learned potential PET-MAD, which knows no charge, relaxed 12 starts of the bare defect and 15 with the passivant, and proposed their forms. Rough neutral single points, and then the relaxed states' orbitals, suggested which charges could be stable with the Fermi level between about -1.6 and 2.5 eV on HSE06's scale below. No charge past ±4 was tried, nor past ±2 in a cell that differs from the clean one only by an O atom or an added H. r²SCAN relaxed the likeliest forms, and any that were built by rule, with the charge +1, 0 or −1 when bare and +2, +1, 0 or −2 with the passivant. HSE06 relaxed the lowest of them, and further starts. Each charge's lowest state was then solved again with a free spin and a search for lower electronic states. A charge counts only if it stays at the defect, and its periodic images are removed by this study's own solution of Komsa and Pasquarello's model for layered dielectrics. The single points are only of the charges that HSE06 holds. So small a cell can't show a shallow level. A layer's band edges are calculated apart, in the same functional on a k-mesh, and lined up by the potential at its inner atoms. They are the bulk material's, and lack a thin layer's confinement, though a monolayer's are those of the lone sheet. A crystal's have r²SCAN's shift from spin–orbit coupling, which nothing else has, and a glass's lie in the tails of its bands. No energy has vibrations or temperature.", "known_errors": "Against 10 measured activation energies of H₂'s reaction with dangling bonds and of the H's loss, with zero-point terms, HSE06 was 0.35 eV off on average (16% of their size). That missed our marks, but beat predicting no change between like cases. The others' mean misses were: HISS 0.36 eV (17%), r²SCAN 0.39 eV (18%). At the Si and Ge of a channel, its barriers counted from H₂ in the gas were on average 0.33 eV too low (21%), and its energies to free an H atom 0.48 eV too high (18%). Some of the measured barriers count from H₂ dissolved in the oxide, which could move that first error by 0.1 eV (6%) either way. Those are all in Si, SiGe, SiC or SiO₂, and no other material's, passivant's or step's energy was checked. r²SCAN's anharmonic X–H stretches were on average 2.6% from 12 measured ones, some of them on free surfaces. That failed our check, as it did no better between like cases than predicting no change. Against 10 measured levels of dangling bonds at Si and SiC under SiO₂, HSE06 was 0.58 eV off on average (28% of the gap). That failed our check, as it did no better between like cases than predicting no change. On Si its +1/0 levels were on average 0.31 eV too low (28%), and its 0/−1 levels 0.13 eV too high (12%). On SiC those of a C adatom over a second-layer C, which may not be the measured centre, were 2.01 eV too high (62%). Against 46 measured levels of main-group defects in bulk crystals, placed in the middle of such stacks' channels, HSE06 gave a value for 43, and was 0.13 eV off on average (7% of the gap). That missed our marks, but beat predicting no change between like cases. Against 24 measured levels of transition metals placed likewise, HSE06 was 0.18 eV off on average (13% of the gap). That passed our check. Against 9 measured levels in insulators, which are less surely assigned, HSE06 gave a value for 7, and was 0.54 eV off on average (8% of the insulator's calculated gap), mostly too low. That missed our marks, but beat predicting no change between like cases. Against 36 measured valence offsets at insulators, HSE06 was 0.73 eV off on average (36% of their size), mostly too low. That missed our marks, but beat predicting no change between like cases. HSE06's isotropic hyperfine couplings were a median of 22% from 9 measured ones. That missed our marks, but beat predicting no change between like cases. A 4×4 k-mesh moved r²SCAN's formation energies of seven defects by up to 0.03 eV (about 1%) in a stack on Si that is 12 Å wide, and a Si vacancy's by 0.18 eV (about 5%) in one of 11 Å. The search for forms had one round unless the method says two, and it can miss a lower one, above all in a glass. After one round, a harder search put some charge over 0.1 eV lower in r²SCAN in 18 of 70 random defects, by 0.55 eV on average (19% of those formation energies) and up to 1.3. After two, a third round did so in 8 of 50 others, by 0.47 eV on average (23% of those formation energies) and up to 1.0. A state with fewer than two unpaired electrons had our DFT code's light search for lower electronic states, and its standard one lowered none of 180 such states. In 139 defects, VASP's r²SCAN levels on the same structures differed by 0.02 eV on average (0.8% of the first layer's HSE06 gap). In 73 cases drawn at random, a wider search from another seed found a passivated form over 0.1 eV lower in r²SCAN for 21, by up to 3.44 eV (74% of its binding energy). In 69 cases, VASP's r²SCAN binding energy on the same structures differed by 0.03 eV on average (0.5%).", "notes": ["Bare: The defect may have further levels in its own layer's wider gap, since a charge whose orbital lies in the bands of Si₀.₇₅Ge₀.₂₅ can't be kept on it here.", "Bare: At a level outside the gap of Si₀.₇₅Ge₀.₂₅, one of the two charges would in time give its carrier to those bands. It stays at the defect here, since this thin cell's gap is wider or its own atoms hold it.", "With the passivant: Other charges were tried only in r²SCAN, which gave none that HSE06 took up. This cell can't show a shallow level.", "With the passivant: The defect may have further levels in its own layer's wider gap, since a charge whose orbital lies in the bands of Si₀.₇₅Ge₀.₂₅ can't be kept on it here."], "conventions": "Edges, levels and orbitals count from each functional's own valence edge of Si₀.₇₅Ge₀.₂₅, where that layer comes nearest to the bare defect. A built-in field makes that edge vary with depth, which moves any energy that changes the charge. A binding energy is what it takes to remove the passivant, and a reaction energy is negative where passivation gives energy off. A solid element has its r²SCAN structure, a dense k-mesh, and no spin unless it's Cr, Mn, Fe, Co or Ni. An energy at an edge or at mid-gap has the Fermi level there in Si₀.₇₅Ge₀.₂₅, and each defect in its lowest held charge. Atoms keep their numbers in the clean stack, added ones follow those, and z runs across the layers. Each near atom is at its periodic image nearest the defect, so a bond may cross the cell's edge. An IAO charge is an atom's charge in our DFT code's intrinsic atomic orbitals.", "band_edges_eV": {"HSE06": {"Si₀.₇₅Ge₀.₂₅": {"valence": 0.0, "conduction": 0.9}, "amorphous SiO₂": {"valence": -3.81, "conduction": 3.66}}, "HISS": {"Si₀.₇₅Ge₀.₂₅": {"valence": 0.0, "conduction": 1.16}, "amorphous SiO₂": {"valence": -4.32, "conduction": 4.22}}, "TASK": {"Si₀.₇₅Ge₀.₂₅": {"valence": 0.0, "conduction": 0.82}, "amorphous SiO₂": {"valence": -3.56, "conduction": 4.94}}, "r²SCAN": {"Si₀.₇₅Ge₀.₂₅": {"valence": 0.0, "conduction": 0.55}, "amorphous SiO₂": {"valence": -3.21, "conduction": 3.16}}, "G₀W₀ from HSE06, in the bulk crystal, on HSE06's scale, with no like correction to the defect's levels": {"known_error": "G₀W₀'s edges aren't shown to be better than the hybrids'. It has no vertex terms or vibrations, its gap of Si is 1.41 eV, or 26% over the 1.12 measured at room temperature, and a start from r²SCAN made seven crystals' gaps 6 to 15% narrower.", "Si₀.₇₅Ge₀.₂₅": {"valence": -0.55, "conduction": 0.61}}}, "reaction_energy_at_mid-gap_eV": {"exchanging atoms with black P and Si": {"HSE06": 0.49, "HISS": 0.57, "r²SCAN": 0.64}}, "effect on the gap of Si₀.₇₅Ge₀.₂₅": {"bare, it has a deep level in the gap; with the passivant, it is neutral across the gap": ["HSE06", "HISS", "r²SCAN"]}, "lowest_held_charges_as_the_Fermi_level_rises_through_that_gap": {"bare": {"HSE06": ["+1", "0"], "HISS": ["+1", "0"], "TASK": ["0"], "r²SCAN": ["+1", "0"]}, "passivated": {"HSE06": ["0"], "HISS": ["0"], "r²SCAN": ["0"]}}, "charge_transition_levels_eV": {"bare": {"+1/0": {"HSE06": 0.35, "HISS": 0.49, "TASK": -0.01, "r²SCAN": 0.05}, "0/−1": {"HSE06": 1.23, "HISS": 1.6, "TASK": 1.16, "r²SCAN": 0.96}}, "passivated": "No deep level was found."}, "agreement_of_the_functionals": {"all_give_the_reaction_with_the_elements_one_sign": true, "all_give_one_effect_on_the_gap": true}, "bare_at_mid-gap_in_HSE06": [{"charge": "0", "net_spin_moment_mu_B": 1, "atoms": [{"atom": "Si122", "bonds_angstrom": {"O228": 1.623, "O189": 1.63, "Si113": 2.337}, "bond_angles_degrees": [111.4, 112.2, 114.5], "iao_charge": 1.03, "iao_charge_in_the_clean_stack": 1.2}], "largest_move_of_a_host_atom_angstrom": {"within 5 Å": 0.04, "beyond": 0.02}, "hirshfeld_spins": {"Si122": 0.56, "Si113": 0.13}, "hyperfine_couplings_MHz": [{"atom": "Si122", "isotope": "Si-29", "isotropic": -709.2, "principal_values": [-823.1, -655.8, -648.6]}, {"atom": "Si113", "isotope": "Si-29", "isotropic": -157.4, "principal_values": [-186.9, -146.4, -138.8]}, {"atom": "O189", "isotope": "O-17", "isotropic": -50.6, "principal_values": [-64.8, -44.1, -42.9]}, {"atom": "O228", "isotope": "O-17", "isotropic": -46.8, "principal_values": [-63.7, -39.0, -37.7]}], "localised_orbitals": [{"eV": -0.23, "spin": "up", "filling": 1.0, "share_on_the_near_atoms": 0.67, "largest_shares": {"Si122": 0.37, "Si113": 0.14}}], "included_correction_for_periodic_images_eV": 0.0}], "passivated_in_HSE06": [{"charge": "0", "net_spin_moment_mu_B": 0, "atoms": [{"atom": "P232", "bonds_angstrom": {"O228": 1.611, "O189": 1.617, "Si113": 2.337}, "bond_angles_degrees": [103.5, 105.3, 107.0], "iao_charge": 0.93}], "new_bonds_angstrom": {"Si113–P232": 2.34, "O189–P232": 1.62, "O228–P232": 1.61}, "largest_move_of_a_host_atom_angstrom": {"within 5 Å": 0.1, "beyond": 0.12}, "included_correction_for_periodic_images_eV": 0.0, "near_atoms_angstrom": {"P232": [0.0, 0.0, 0.0], "O228": [0.97, 1.25, 0.31], "O189": [0.92, -1.29, 0.33], "Si113": [-0.32, 0.03, -2.31], "Si157": [1.79, -2.55, -0.22], "Si154": [1.64, 2.67, -0.08], "O202": [-1.83, -1.8, 2.35], "O193": [-2.48, 2.2, -1.08], "Si118": [-1.59, 2.02, -2.46], "Si117": [-1.49, -1.99, -2.57], "O205": [-2.42, -2.45, -1.29], "O226": [3.0, -1.95, -1.09], "O197": [0.72, 3.61, -1.02], "O186": [0.91, -3.54, -1.14], "O227": [3.0, 2.32, -0.9], "O163": [-2.58, 0.93, 3.01], "Si130": [-2.89, -0.67, 2.83]}}], "charges_tried_and_not_held_with_the_passivant": {"r²SCAN": {"+2": "a hole lay in the stack's own filled states, wholly or in part", "+1": "a hole lay in the stack's own filled states, wholly or in part", "−2": "an electron lay in the stack's own empty states, wholly or in part"}}, "run_times": ["r²SCAN relaxation in our DFT code, 13 runs (230 to 231 atoms): 51 to 428 s each on 16 vCPUs (AMD EPYC, Intel Xeon).", "search of the defect's forms with the learned potential PET-MAD, 2 runs (230 atoms): 281 to 288 s each on 16 vCPUs (AMD EPYC).", "r²SCAN single point with a search for lower states in our DFT code, 5 runs (230 to 231 atoms): 101 to 360 s each on 16 vCPUs (AMD EPYC, Intel Xeon).", "r²SCAN rough single points on the proposed forms in our DFT code, 3 runs (230 atoms): 65 to 123 s each on 16 vCPUs (AMD EPYC, AMD EPYC 9755, Intel Xeon 6975P-C).", "HSE06 relaxation in our DFT code, 2 runs (230 to 231 atoms): 279 to 425 s each on 16 vCPUs (AMD EPYC, Intel Xeon).", "HSE06 single point with a search for lower states in our DFT code, 4 runs (230 to 231 atoms): 31 to 48 s each on one H200.", "HSE06 relaxation in our DFT code, 4 runs (230 atoms): 14 to 27 s each on one H200.", "HISS single point with a search for lower states in our DFT code, 4 runs (230 to 231 atoms): 48 to 81 s each on one H200.", "TASK single point with a search for lower states in our DFT code, 4 runs (230 to 231 atoms): 124 to 234 s each on 16 vCPUs (AMD EPYC).", "HSE06 single point with a search for lower states in our DFT code (230 atoms): 1,181 s on 32 vCPUs (Intel Xeon).", "HISS single point with a search for lower states in our DFT code (230 atoms): 726 s on 32 vCPUs (AMD EPYC)."]}